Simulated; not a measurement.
{"capacitor": "A film of wurtzite Al₀.₆₇Sc₀.₃₃N (0001), 8 cation planes thick, at the polar bulk's lattice, between IrO₂-ended SrIrO₃(001) electrodes", "model": "It's a periodic stack at 0 K, which starts as one domain with abrupt, coherent interfaces, though the search may move their outermost anions. One slab of the electrode joins the film's top to the next image's bottom, which shorts the capacitor. The cell's area is 82.9 Å², each plane has 9 of the film's cations, and the electrodes are strained onto it. The alloy is one ordered arrangement, with the same composition in every layer, and its rarer cations in zigzag chains of neighbours across the film, so its gap can differ from a random alloy's. Unless a change is named, the film starts stoichiometric, in whole bilayers. Polarisation is counted from the flat, layered form's, so it points to the metal-polar face.", "method": "Plane-wave PAW DFT in VASP 6.6.1 at 520 eV, with 3 irreducible k-points, Gaussian smearing of 0.15 eV and no spin. For each face the learned potential PET-MAD proposed structures, from a basin-hopping search of the registry and the outermost atoms' places, at one orientation of the electrode. Where it found several low ones, they were ranked by three DFT steps each, in a film of 6 cation planes whose middle was held as in the bulk. The whole stack's atoms and its third cell vector were then relaxed in r²SCAN+rVV10, with PET-MAD proposing the steps. Every other method is a single point on that structure. A barrier is the distance from the Fermi level to the film's band edge, extrapolated to its outermost cations along the straight line of the electrostatic potential at its middle's atoms, whose slope is the field. In a polar (001) fluorite that line is fitted with a tail from each face, which falls to 31% a plane, so its field is the one that the middle would have without the faces' distortions. r²SCAN+rVV10's edges are those of a crystal that repeats the film's middle, on a Γ-centred mesh and without spin–orbit coupling. Each other method's edges are those, moved by its difference from r²SCAN+rVV10 in the bulk. r²SCAN+rVV10, PBEsol, LDA and RPBE, whose gaps are too small, are each self-consistent in the whole stack. The values with HSE06's edges keep r²SCAN+rVV10's potential and Fermi level in the stack. The polarisation is the Berry phase of the crystal that repeats the middle, and the displacement field adds the electrons' response to the film's field, by PBEsol's optical permittivity. A layer's offset is null where it lacks a fifth or more of the bulk's anions. A contact is a pair within 1.2 times the sum of its covalent radii, and isn't a bond where anions lie between two metals.", "known_errors": "These ideal interfaces miss our marks against measured ones, which are rough, oxidised and full of defects. Our 52 barriers with HSE06's edges are a mean of 0.6 eV (28%) off, counting three that we couldn't calculate as wholly wrong, and their changes between electrodes 0.47 eV (94%), with 71% of signs right. In GaN the Fermi level always came out too near the valence band, by up to 1.2 eV. In our own tests, HSE06 in the whole stack differed from its edges alone by a mean of 0.15 eV, and by up to 0.7 (25%). An electrode twice as thick moved two stacks' barriers by up to 0.07 eV (3%), and Quantum ESPRESSO matched VASP's PBEsol barriers to a mean of 0.01 eV (under 1%). The barriers' changes on switching also miss our mark. Eight are a mean of 0.7 eV (130%) from measured ones, which is worse than guessing no change. SrRuO₃'s screening length on BaTiO₃ is 2.1 and 3.4 times two measured ones. An electrode twice as thick moved two stacks' changes by 0.05 eV (14 and 10%). Faces of nearly the same energy can have very different barriers, and the search can miss a lower one. Between HfO₂, Hf₀.₅Zr₀.₅O₂ and ZrO₂ on one electrode, beyond the usual shift between those films, 30% of the barriers differed by over 0.25 eV (14% of their mean), and the worst by 2.5 eV, which can reverse the change on switching. So such a difference may come from the face that was found, and not from the film or electrode.", "numerical_checks": "The relaxation took 9 DFT points, and left a largest force of 0.022 eV/Å. A single point with spin ended with moments of up to 0.93 µB, on Ir, and an energy 0.612 eV a cell lower.", "doubts": ["The electrode is strained by up to 5.1%.", "Some of these results are doubtful; see the notes after them."], "the_film's_bulk": {"lattice": "stress-free", "atoms_in_its_cell": 12, "that_cell's_r²SCAN+rVV10_edges_A": [5.636, 5.657, 4.96], "angles_deg": [90.0, 90.0, 119.9], "gaps_eV": {"r²SCAN+rVV10": 3.28, "PBEsol": 2.8, "LDA": 2.75, "RPBE": 2.94, "TASK": 3.93, "HSE06": 4.2}, "the_polar_phase's_r²SCAN+rVV10_polarisation_across_the_film_uC_per_cm2": 106.3, "its_PBEsol_optical_permittivity": 5.7}, "the_electrodes": {"crystal": "cubic perovskite SrIrO₃", "face": "IrO₂-ended SrIrO₃(001)", "r²SCAN+rVV10_bulk_a_b_c_A": [3.96, 3.96, 3.96], "principal_strains_to_fit_the_film_percent": [5.1, 0.6], "atomic_planes": 7, "atoms_in_its_first_plane": {"Ir": 5, "O": 10}}, "polarised_upwards": {"outcome": "Its middle is no longer one crystal: its layers differ, or its cells side by side do, as in domains. So no barrier or polarisation is given.", "between_the_outermost_cation_planes_A": 17.59, "r²SCAN+rVV10_cation_planes_from_the_bottom": {"height_A": [0.0, 2.8, 5.25, 7.72, 10.19, 12.67, 15.12, 17.59], "cations'_offset_above_their_layer's_anions_A": [0.71, 0.47, 0.47, 0.47, 0.47, 0.48, 0.46, 0.49], "that_offset_in_the_bulk_A": [0.5, 0.5, 0.5, 0.5, 0.5, 0.5, 0.5, 0.5], "states_at_the_Fermi_level_per_eV_and_cation": [0.018, 0.0011, 0.00026, 3.8e-05, 3.7e-05, 0.00023, 0.0011, 0.0046], "cations'_mean_Bader_charge_e": [2.25, 2.22, 2.23, 2.23, 2.23, 2.23, 2.23, 2.24]}, "r²SCAN+rVV10_interfaces": {"bottom": {"outermost_cations_to_the_electrode's_first_plane_A": 2.45, "that_plane's_buckling_A": 1.6, "outermost_non-metals'_heights_beyond_those_cations_A": {"N": [-0.07, 0.13, 0.15, 0.43, 0.44, 0.49, 0.49, 1.65, 2.72]}, "bonds_between_non-metals": [{"pair": "N–N", "per_nm2": 1.2, "shortest_and_mean_A": [1.32, 1.32]}], "the_film_is_reconstructed_here": "Its outermost cations lie up to 1.9 Å from the bulk's sites.", "this_face_has_reacted": "The electrode took 3 of the film's N in each cell, against 9 of its cations in a plane.", "anions_that_changed_places": "In each cell, 2 of the electrode's O changed places with the film's N. The distance to the electrode, its buckling and its charge count each where it now lies, and the other values where it came from.", "Bader_charge_of_the_electrode's_nearer_half_e_per_nm2": -1.21, "outermost_non-metals'_mean_Bader_charges_e": {"N": -1.5}, "search": "PET-MAD relaxed 192 structures, and DFT tried 4. In J/m² over the chosen one they had 0.09, 0.00, 0.30, 0.44 in r²SCAN+rVV10, roughly, and -0.02, 0.00, 0.03, 0.32 on PET-MAD."}, "top": {"outermost_cations_to_the_electrode's_first_plane_A": 1.87, "that_plane's_buckling_A": 0.5, "outermost_non-metals'_heights_beyond_those_cations_A": {"N": [-0.72, -0.7, -0.68, -0.64, -0.41, -0.4, -0.31, -0.29, -0.22]}, "contacts_from_the_film_to_the_electrode": [{"pair": "Al–O", "per_nm2": 7.2, "shortest_and_mean_A": [1.79, 1.82]}, {"pair": "Sc–O", "per_nm2": 4.8, "shortest_and_mean_A": [1.98, 2.07]}, {"pair": "N–Ir", "per_nm2": 6.0, "shortest_and_mean_A": [2.23, 2.35]}, {"pair": "Al–Ir", "per_nm2": 12.1, "shortest_and_mean_A": [2.48, 2.76]}, {"pair": "Sc–Ir", "per_nm2": 8.4, "shortest_and_mean_A": [2.52, 3.02]}, {"pair": "Sc–Sr", "per_nm2": 2.4, "shortest_and_mean_A": [3.8, 4.09]}], "Bader_charge_of_the_electrode's_nearer_half_e_per_nm2": -5.69, "outermost_non-metals'_mean_Bader_charges_e": {"N": -2.13}, "search": "PET-MAD relaxed 192 structures, and DFT tried 4. In J/m² over the chosen one they had 0.02, 0.06, 0.00, 0.00 in r²SCAN+rVV10, roughly, and -0.02, -0.01, -0.01, 0.00 on PET-MAD."}}, "r²SCAN+rVV10_structure": {"formula": "Sc24N72Al48Ir20O55Sr15", "cell_A": [[5.636, 0.0, 0.0], [-2.818, 14.715, 0.0], [-1.543, 0.147, 33.553]], "only_these_atoms_are_printed": "those from 0.7 Å inside the outermost cations' planes to 3.7 Å outside"}}, "notes_on_the_results": {"doubts": ["In this stack, the film didn't keep its starting state throughout. Its middle is no longer one crystal: its layers differ, or its cells side by side do, as in domains. So no barrier or polarisation is given.", "In this stack, the bottom electrode's plane 1, counted from the film, rearranged, with atoms 1.1 Å (rms) from its crystal's sites.", "In this stack, the top electrode's plane 1, counted from the film, rearranged, with atoms 0.4 Å (rms) from its crystal's sites.", "In this stack, the bottom face reacted in the search and isn't abrupt, as the electrode took 3 of the film's N in each cell, against 9 of its cations in a plane."]}, "run_times": ["r²SCAN+rVV10 relaxation of the film's bulk crystal in VASP (12 atoms): 1,844 s on 32 vCPUs (AMD EPYC).", "r²SCAN+rVV10, PBEsol, LDA, RPBE, TASK band edges of the film's bulk crystal in VASP (12 atoms): 82 s on 32 vCPUs (Intel Xeon).", "HSE06 band edges of the film's bulk crystal in VASP (12 atoms): 927 s on 32 vCPUs (AMD EPYC).", "r²SCAN+rVV10 Berry phases and PBEsol optical permittivity of the film's bulk crystal in VASP (12 atoms): 672 s on 32 vCPUs (AMD EPYC).", "r²SCAN+rVV10 relaxation of an electrode's bulk crystal in VASP (5 atoms): 329 s on 16 vCPUs (AMD EPYC).", "search for an interface's structure with the learned potential PET-MAD, 2 runs (162 atoms): 909 to 1,397 s each on 32 vCPUs (AMD EPYC, Intel Xeon).", "first relaxation of a capacitor with the learned potential PET-MAD, 8 runs (198 to 234 atoms): 26 to 72 s each on 8 vCPUs (AMD EPYC, Intel Xeon).", "r²SCAN+rVV10 relaxation of a capacitor in VASP, with steps from PET-MAD, 9 runs (198 to 234 atoms): 3,904 to 20,657 s each on 32 vCPUs (AMD EPYC, Intel Xeon).", "r²SCAN+rVV10 single point of a capacitor in VASP, with Bader charges by critic2 (234 atoms): 2,422 s on 32 vCPUs (AMD EPYC).", "PBEsol, LDA, RPBE single points of a capacitor in VASP (234 atoms): 3,457 s on 32 vCPUs (AMD EPYC).", "PBEsol single point of a capacitor in VASP (234 atoms): 2,539 s on 32 vCPUs (AMD EPYC).", "r²SCAN+rVV10 single point of a capacitor with spin in VASP (234 atoms): 4,847 s on 32 vCPUs (AMD EPYC).", "TASK single point of a capacitor in VASP (234 atoms): 3,976 s on 32 vCPUs (Intel Xeon).", "r²SCAN+rVV10 band edges and Berry phase of a crystal that repeats the film's middle in VASP (12 atoms): 396 s on 32 vCPUs (AMD EPYC)."]}